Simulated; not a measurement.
{"formula": "Ca4GeSe5", "space_group": "I4", "property": "Raman spectrum", "method": {"name": "harmonic modes at Γ, from force constants by displacements in r²SCAN+rVV10, and Born charges and Raman tensors by perturbation theory in r²SCAN, with Placzek's formula for a powder's areas at 532 nm and 300 K, off resonance", "program": "The DFT code, with our own scripts for the modes, their symmetries and their areas", "known_error": "In our tests on 40 insulators, half of 110 measured Raman lines were met within 1.4%, and nine in ten within 7%; the line of largest area was the one that is measured strongest in 8 of 10 crystals (whose spectra we took from memory), and no efficiency was set against a measured one."}, "notes": ["Strongest means of largest area. Widths aren't calculated, and a narrow line may stand taller.", "Only a few kinds of bond are examined in naming a mode's motion, so it may also stretch others.", "Stability away from Γ wasn't calculated.", "The remaining notes are on the crystal's structure and ground state.", "The gap in r²SCAN+rVV10 is typically 20 to 30% too narrow, by our tests."], "caution": "Some of these results are doubtful; see the notes after them.", "structure": {"cell": {"a": 9.286, "c": 5.893}, "sites": [["Ca", "8c", 0.1008, 0.3004, 0], ["Ge", "2a", 0, 0, 0.4677], ["Se", "2a", 0, 0, 0.035], ["Se", "8c", 0.0987, 0.2963, 0.4988]], "relaxed_in": "r²SCAN+rVV10", "starting_structure": "a calculated one from the Alexandria database"}, "values": {"lines_allowed_by_symmetry": 20, "strongest_line_cm-1": 169, "strongest_line_percent_of_area": 72, "strongest_line_efficiency_1e-9_per_cm_per_sr": 7400, "total_efficiency_1e-9_per_cm_per_sr": 10000, "lines": [{"frequency_cm-1": 60, "symmetry": "E", "area_percent_of_strongest": 5, "kinetic_energy_and_motion": "Ge 67%, Se 29%; stretches Ge–Se antisymmetrically"}, {"frequency_cm-1": 81, "symmetry": "A", "area_percent_of_strongest": "<1", "kinetic_energy_and_motion": "Se 62%, Ge 29%; bends GeSe₅ groups"}, {"frequency_cm-1": 99, "symmetry": "B", "area_percent_of_strongest": "<1", "kinetic_energy_and_motion": "Se 71%, Ca 29%; bends GeSe₅ groups"}, {"frequency_cm-1": 99, "symmetry": "E", "area_percent_of_strongest": 2, "kinetic_energy_and_motion": "Se 72%, Ca 27%; turns GeSe₅ groups"}, {"frequency_cm-1": 120, "symmetry": "A", "area_percent_of_strongest": 12, "kinetic_energy_and_motion": "Se 85%; stretches Ge–Se"}, {"frequency_cm-1": 120, "symmetry": "E", "area_percent_of_strongest": 2, "kinetic_energy_and_motion": "Se 74%, Ge 16%; bends GeSe₅ groups"}, {"frequency_cm-1": 121, "symmetry": "B", "area_percent_of_strongest": "<1", "kinetic_energy_and_motion": "Se 91%; stretches Ge–Se antisymmetrically"}, {"frequency_cm-1": 126, "symmetry": "A", "area_percent_of_strongest": "<1", "kinetic_energy_and_motion": "Se 77%, Ca 23%; turns GeSe₅ groups"}, {"frequency_cm-1": 131, "symmetry": "B", "area_percent_of_strongest": 1, "kinetic_energy_and_motion": "Se 72%, Ca 28%; bends GeSe₅ groups"}, {"frequency_cm-1": 137, "symmetry": "E", "area_percent_of_strongest": 1, "kinetic_energy_and_motion": "Se 84%; bends GeSe₅ groups"}, {"frequency_cm-1": 169, "symmetry": "A", "area_percent_of_strongest": 100, "kinetic_energy_and_motion": "Ge 48%, Se 47%; stretches Ge–Se"}, {"frequency_cm-1": 179, "symmetry": "A", "area_percent_of_strongest": 3, "kinetic_energy_and_motion": "Ca 76%, Se 22%"}, {"frequency_cm-1": 188, "symmetry": "E", "area_percent_of_strongest": "<1", "kinetic_energy_and_motion": "Ca 68%, Se 30%"}, {"frequency_cm-1": 189, "symmetry": "B", "area_percent_of_strongest": "<1", "kinetic_energy_and_motion": "Ca 70%, Se 30%"}, {"frequency_cm-1": 191, "symmetry": "A", "area_percent_of_strongest": "<1", "kinetic_energy_and_motion": "Ca 65%, Se 35%"}, {"frequency_cm-1": 198, "symmetry": "E", "area_percent_of_strongest": "<1", "kinetic_energy_and_motion": "Ca 73%, Se 27%"}, {"frequency_cm-1": 199, "symmetry": "B", "area_percent_of_strongest": "<1", "kinetic_energy_and_motion": "Ca 71%, Se 29%"}, {"frequency_cm-1": 203, "symmetry": "E", "area_percent_of_strongest": "<1", "kinetic_energy_and_motion": "Ca 78%, Se 21%"}, {"frequency_cm-1": 206, "symmetry": "B", "area_percent_of_strongest": 2, "kinetic_energy_and_motion": "Ca 93%"}, {"frequency_cm-1": 213, "symmetry": "A", "area_percent_of_strongest": 6, "kinetic_energy_and_motion": "Ca 87%"}], "optical_modes_by_where_symmetry_allows_them": {"Raman": "6B", "Raman and infrared": "7A + 7E"}, "mean_electronic_permittivity": 6.44}, "ground_state": {"method": "r²SCAN+rVV10", "program": "dft", "energy_above_hull_meV_per_atom": 36, "magnetic_order": "none"}, "notes_on_the_results": {"notes": ["In the vibration at 169 cm⁻¹, with the largest move of an atom taken as 0.1 Å, the first-order changes of length include +0.01 to +0.18 Å for Ge–Se (2.55 to 2.91 Å long, and changing most at 2.55) and −0.02 to +0.03 Å for Ca–Se (2.93 to 2.98 Å long, and changing most at 2.93).", "For the three strongest lines, the sites with at least 15% of the kinetic energy are: Ge (48%) and Se1 (37%) in the A line at 169 cm⁻¹; Se2 (83%) in the A line at 120 cm⁻¹; Ca (87%) in the A line at 213 cm⁻¹. An element's sites are numbered in the structure's order.", "With a least direct gap of only 2.61 eV in r²SCAN+rVV10, the Raman strengths are rough, and in our test a gap of 1.2 eV gave ZnO the wrong strongest line. They grow fast as a gap narrows, so any error in the gap shows in them, and a laser of 2.33 eV that is near the real gap, or above it, gives other strengths, by resonance.", "Polar modes are given at their transverse frequencies, with only the Raman area that is scattered within about 15 cm⁻¹ of those. Their longitudinal and oblique waves scatter at other frequencies, up to 259 cm⁻¹, and are left out of the lines, the total and the shares."]}, "run_times": {"this_property": ["r²SCAN+rVV10 finite-difference Γ-point phonons with their ground state (10 atoms, 81 k-points): 48 s on 16 vCPUs (AMD EPYC).", "r²SCAN DFPT permittivity and Born charges with their ground state (10 atoms, 81 k-points, 192-point k-mesh for the density and further k-points of its own for the field's response): 46 s on 16 vCPUs (AMD EPYC).", "r²SCAN DFPT Raman tensors and χ⁽²⁾ with their ground state (10 atoms, 4×4×4 k-mesh, 9×9×9 k-mesh for the density and further k-points of its own for the field's response): 9.1 min on 16 vCPUs (Intel Xeon).", "Together these used 2.8 vCPU-hours."]}}